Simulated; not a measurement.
{"fragment": "IrCp(CO)2", "formula": "IrC7H5O2", "abbreviations": {"Cp": "cyclopentadienyl, C5H5"}, "face": "Ir(211)", "about": "Part of a network of reactions for the thermal atomic layer deposition of Ir on itself. The slab was cut from the crystal at rev-vdW-DF2's lattice (a = 3.859 Å), and is 8.5 Å thick, with its lowest 50% of atoms held. It has (111) terraces three atoms wide, between (100) steps. In rev-vdW-DF2's tests of this slab with Cl, CO and an adatom, a finer k-mesh than the energies' moved an energy of adsorption by up to 0.008 eV (0.4%), a wider cell (where the site was the same) by 0.009 eV (0.5%), and more held layers by 0.02 eV (1.2%), where the percentages are of those energies' mean size.", "method": "Plane-wave PAW DFT. rev-vdW-DF2 made the structures and vibrations, from starts that learned potentials proposed, and r²SCAN+rVV10, optB88-vdW and RPBE are single points on those structures. optB88-vdW is close kin to rev-vdW-DF2, so their agreement shows little, and RPBE has no dispersion, so it binds large fragments too weakly. A star marks what is adsorbed. Each fragment is alone in its cell on a clean face, where a film that grows is crowded and rough. Energies are electronic, with no zero-point energy unless they say so. The slab is Ir120, with its lowest 60 atoms held, in a cell of 1.82 nm² by 25 Å, with a dipole correction. Its k-mesh is 2×2 shifted for structures and 2×2 shifted for energies, which are extrapolated from a Gaussian smearing of 0.2 eV. Each energy had a search for lower electronic states. rev-vdW-DF2's also tested for a magnet, and the other methods have spin only where it found one. Free molecules and solids were relaxed in rev-vdW-DF2 too, in cells and meshes of their own, and each method has one cutoff for them and the slab. Atoms count as bonded within 1.22 times the sum of their covalent radii plus 0.1 Å, and hollows of different stacking aren't told apart. Wavenumbers are with the slab held still, so by the reduced mass the stretch of a bond to one of its atoms is too low, by up to about half where that atom is much the lighter.", "search": "The learned potential PET-MAD relaxed 112 starts, which were made by bringing the free molecule down onto the face, and as that could put its centre on the slab, 48 more that were docked. It then tried 96 changes to the lowest. Another learned potential relaxed 144 more starts. DFT relaxed 5 of the proposed structures.", "known_errors": ["Against 9 binding energies of H, O and small molecules on Ru, Rh and Ir, derived from measurements, the mean absolute error was 0.33 eV (29% of the mean size) in rev-vdW-DF2, 0.49 (43%) in r²SCAN+rVV10, 0.33 (29%) in optB88-vdW and 0.29 (25%) in RPBE. In rev-vdW-DF2, all of them were too strong. RPBE's error is mostly that of NH₃ and two alkanes, which it binds too weakly or not at all. In rev-vdW-DF2, 7 differences between them of over 0.2 eV (0.61 on average) were 25% off, and 100% had the right sign. So rev-vdW-DF2 missed our pass mark (0.2 eV and 25%, with differences under 50% off and 85% right in sign). Trends between faces are barely tested. No measured case had a halogen, a precursor or a large ligand, or was on Mo or a compound.", "In all 26 whole reactions that were checked against tabulated enthalpies (of metal halides, carbonyls and RuO₄), all four methods put the way from the gaseous precursor to the film too far uphill, by a mean 1.6 to 1.9 eV a molecule (47% to 57% of the mean size). Their spread doesn't show this error, and how it's shared among the steps is unknown.", "A random 75 early fragments were searched again, about three times as hard and from another seed. In rev-vdW-DF2 that found a state over 0.1 eV lower (3% of a mean formation energy) in 6 of them, by at most 0.8 eV. The larger ones among them had had about 50 to 65 starts on PET-MAD, where later ones have 112."], "first_starts_that_became_something_else_on_PET-MAD": {"IrCp(CO)* + CO*": 21}, "adsorption_energy_eV": {"reaction": "IrCp(CO)2(g) → IrCp(CO)2*", "rev-vdW-DF2": -4.9, "r²SCAN+rVV10": -5.51, "optB88-vdW": -4.72, "RPBE": -2.63, "range": "2.88 eV, 65% of their mean size (0.79 eV without RPBE)", "signs": "agree"}, "formation_energy_eV": {"reaction": "Ir(solid) + 7 CH4(g) + 2 H2O(g) → IrCp(CO)2* + 13.5 H2(g)", "rev-vdW-DF2": 5.44, "r²SCAN+rVV10": 6.11, "optB88-vdW": 5.4, "RPBE": 8.07, "range": "2.67 eV, 43% of their mean size (0.71 eV without RPBE)", "signs": "agree"}, "desorption": {"about": "Whole, by detailed balance with an ideal gas, assuming that every collision sticks with no barrier, on 15 sites a nm². It may react sooner. The adsorbate's atoms vibrate harmonically on a rigid slab, with imaginary modes and those under 50 cm⁻¹ raised to that, which understates the entropy of what is loosely bound.", "°C": [200, 300, 400], "rev-vdW-DF2_zero_point_change_on_adsorbing_eV": -0.06, "free_energy_of_adsorption_at_10_Pa_eV": {"rev-vdW-DF2": [-3.45, -3.14, -2.83], "r²SCAN+rVV10": [-4.06, -3.75, -3.44], "optB88-vdW": [-3.27, -2.96, -2.65], "RPBE": [-1.18, -0.87, -0.57]}, "log10_rate_constant_per_s": {"rev-vdW-DF2": [-33.0, -24.0, -17.6], "r²SCAN+rVV10": [-39.6, -29.3, -22.2], "optB88-vdW": [-31.1, -22.4, -16.3], "RPBE": [-8.9, -4.1, -0.7], "range": [30.7, 25.2, 21.5], "range_without_RPBE": [8.5, 6.9, 5.9]}}, "in_rev-vdW-DF2": {"bonded": "Ir to 5 Ir; C to 1 Ir (×5)", "bonds_to_the_slab_Å": {"Ir1–Ir(s)": [2.67, 2.67, 2.76, 2.83, 3.01], "C2–Ir(s)": [2.22], "C4–Ir(s)": [2.21], "C6–Ir(s)": [2.16], "C8–Ir(s)": [2.13], "C12–Ir(s)": [2.03]}, "own_bonds_Å": {"C2–C4": 1.44, "C4–C6": 1.48, "C6–C8": 1.52, "Ir1–C10": 2.27, "C2–C10": 1.52, "C8–C10": 1.52, "Ir1–C12": 2.08, "C12–O13": 1.18, "Ir1–C14": 1.86, "C14–O15": 1.16}, "bader_charge_e": -0.27, "bader_charges_e": {"Ir1": 0.36, "C2": -0.08, "C4": -0.1, "C6": -0.1, "C8": -0.09, "C10": -0.08, "C12": 0.8, "O13": -1.08, "C14": 0.95, "O15": -1.1}, "work_function_eV": {"clean": 5.53, "with_it": 5.36}, "d_band_centre_of_the_bonded_atoms_when_clean_eV": -2.08, "largest_move_of_a_slab_atom_Å": 0.14, "wavenumbers_cm-1": "50 60 68 77 105 130 140 196 219 232 326 343 395 396 423 426 483 505 513 566 603 711 724 813 825 863 890 916 944 967 997 1022 1034 1160 1198 1212 1289 1304 1789 1983 2904 2977 3024 3064 3091", "poses_and_their_eV_above_it_on_the_structures_mesh": [["Ir to 5 Ir; C to 1 Ir (×5)", 0.0], ["Ir to 5 Ir; C to 1 Ir (×4)", 0.36]], "structure_Å": "Ir1 0.00 0.00 0.94; C2 2.82 1.44 2.00; H3 3.27 0.58 2.49; C4 3.40 2.76 2.12; H5 4.31 2.98 2.68; C6 2.38 3.78 1.82; H7 2.24 4.62 2.52; C8 1.14 2.99 1.42; H9 0.17 3.47 1.63; C10 1.31 1.58 1.93; H11 0.90 1.49 2.96; C12 -1.60 0.97 1.86; O13 -1.80 1.44 2.92; C14 0.50 -1.17 2.30; O15 0.83 -1.92 3.11; Ir(s) -0.38 1.18 -1.43; Ir(s) 0.17 -1.53 -1.35; Ir(s) 2.07 0.21 -0.73; Ir(s) -2.60 0.73 0.11; Ir(s) -2.06 -1.99 0.02; Ir(s) 3.86 1.95 0.11; Ir(s) 3.29 4.70 0.09; Ir(s) 1.47 2.96 -0.69"}, "doubts": ["Some of these results are doubtful; see the notes after them."], "notes_on_the_results": {"doubts": ["It has a ring that lies on the slab, and holds its Ir by only one carbon, so it's well on the way to splitting.", "It has a pose 0.35 eV lower in rev-vdW-DF2 that counts as broken, though its Ir–C distance is only 2.79 Å, so its energy depends on where a bond is taken to end.", "In DFT 3 of its 5 starts didn't stay whole, and the lowest of those became Ir(CO)2* + (Cp)*, so this minimum may be a high and short-lived one, whose energy is no guide to how strongly the face binds it."]}, "run_times": ["a search for a fragment's poses with the learned potential PET-MAD (135 atoms): 1,987 s on 16 vCPUs (AMD EPYC).", "relaxations with a learned potential, and not DFT (135 atoms): 40 s on one shared H100.", "rev-vdW-DF2 relaxation of a slab, 6 runs (120 to 135 atoms): 117 to 869 s each on 16 vCPUs (AMD EPYC, Intel Xeon).", "rev-vdW-DF2 single point on a slab, with a search for lower electronic states, 3 runs (120 to 135 atoms): 74 to 692 s each on 16 vCPUs (AMD EPYC).", "r²SCAN+rVV10 single point on a slab, with a search for lower electronic states, 2 runs (120 to 135 atoms): 294 to 648 s each on 16 vCPUs (AMD EPYC, Intel Xeon).", "optB88-vdW single point on a slab, with a search for lower electronic states, 2 runs (120 to 135 atoms): 106 to 130 s each on 16 vCPUs (AMD EPYC).", "RPBE single point on a slab, with a search for lower electronic states, 2 runs (120 to 135 atoms): 81 to 87 s each on 16 vCPUs (AMD EPYC, Intel Xeon).", "rev-vdW-DF2 force constants of an adsorbate by finite differences in the DFT code, 3 runs (135 atoms): 1,086 to 1,838 s each on 16 vCPUs (AMD EPYC)."]}